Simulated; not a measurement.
{"series": "Permittivity and gap: rutile TiO₂ with 2 La for Ti in 8 formula units, made neutral, in the lowest arrangement found, stress-free", "what_changes": "what makes it neutral", "about": "These values are gathered from the members' own records, and the series may have further members that aren't given here. A pair of members is compared in the methods that have both. The methods disagree on it if two put it in opposite orders, each by more than any stated margin, and it's otherwise too close to tell if one is within that margin. Signs are counted likewise. A percentage is null where the mean size is within the margin. Agreement between methods doesn't show that they're right.", "quantities": [{"quantity": "1000 over the mean static permittivity", "methods_and_checks": ["DFT in VASP at 0 K, in small ordered cells, from structures that the learned potential PET-MAD proposed. Each functional has its own relaxations. A ferroelectric cell's permittivity is that of one frozen domain. So a dopant or strain that makes it more polar can lower it here, and yet raise it at room temperature, by bringing the Curie point nearer. No such permittivity has a check against measurements. Of the checks against measurements that bear on such cells, r²SCAN+rVV10 passed 1 and missed 3, as the members' records say. It missed the check of changes with doping and alloying. A doped cell is one arrangement in one shape of cell, either of which can decide the sign of a change. Undoped rutile TiO₂ is much too soft here. Its permittivity in r²SCAN+rVV10 is about 270 along a and 440 along c, against a measured 90 and 167 at room temperature, and 115 and 251 at 4 K (Samara and Peercy). So it probably turns polar too readily with strain or dopants. In PBEsol even the stress-free crystal distorts, by its vibration at (½, ½, ¼), which the real one doesn't."], "members": [{"member": "1 Mo for Ti", "note": "As the cell repeats, its added Mo and La atoms form endless rows of sites under 4.7 Å apart. By formal charges, its ions' shifts give a polarisation in µC/cm² of 17.6 in r²SCAN+rVV10, 31.7 in PBEsol and 31.3 in the LDA. The rutile cell ends in another form in r²SCAN+rVV10 than in PBEsol and the LDA, so their values are for different structures, in which some distances differ by about 1.0 Å or more, even at one volume. Its own record lists a doubt.", "r²SCAN+rVV10": 28.9, "PBEsol": 28.1, "LDA": 33.0}, {"member": "1 O vacancy", "note": "By formal charges, its ions' shifts give a polarisation in µC/cm² of 8.8 in r²SCAN+rVV10, 6.1 in PBEsol and 7.9 in the LDA. Its own record lists a doubt.", "r²SCAN+rVV10": 42.1, "PBEsol": 36.8, "LDA": 43.7}, {"member": "1 W for Ti", "note": "As the cell repeats, its added La and W atoms form endless rows of sites under 4.7 Å apart. By formal charges, its ions' shifts give a polarisation in µC/cm² of 31.3 in r²SCAN+rVV10, 30.7 in PBEsol and 27.9 in the LDA. The rutile cell is at the edge of what counts as that phase, since in the LDA its bonds or its shape have changed by more than the search itself allowed. The rutile cell ends in another form in the LDA than in r²SCAN+rVV10 and PBEsol, so their values are for different structures, in which some distances differ by about 1.2 Å or more, even at one volume. Its own record lists a doubt.", "r²SCAN+rVV10": 37.1, "PBEsol": 36.7, "LDA": 31.9}, {"member": "2 Cl for O", "note": "By formal charges, its ions' shifts give a polarisation in µC/cm² of 6.4 in r²SCAN+rVV10, 18.1 in PBEsol and 1.2 in the LDA. The rutile cell ends in another form in PBEsol than in r²SCAN+rVV10 and the LDA, so their values are for different structures, in which some distances differ by about 1.7 Å or more, even at one volume. Its own record lists a doubt.", "r²SCAN+rVV10": 26.9, "PBEsol": 36.1, "LDA": 13.5}, {"member": "2 F for O", "note": "By formal charges, its ions' shifts give a polarisation in µC/cm² of 19.2 in r²SCAN+rVV10, 6.3 in PBEsol and 6.4 in the LDA. The rutile cell ends in another form in r²SCAN+rVV10 than in PBEsol and the LDA, so their values are for different structures, in which some distances differ by about 0.9 Å or more, even at one volume. Its own record lists a doubt.", "r²SCAN+rVV10": 39.0, "PBEsol": 28.9, "LDA": 33.4}, {"member": "2 interstitial H", "note": "By formal charges, its ions' shifts give a polarisation in µC/cm² of 16.3 in r²SCAN+rVV10, 11.3 in PBEsol and 18.3 in the LDA. The rutile cell ends in another form in PBEsol than in r²SCAN+rVV10 and the LDA, so their values are for different structures, in which some distances differ by about 1.2 Å or more, even at one volume. Its own record lists a doubt.", "r²SCAN+rVV10": 18.5, "PBEsol": 29.0, "LDA": 24.6}, {"member": "2 interstitial Li", "note": "As the cell repeats, its added La and Li atoms form endless sheets of sites under 4.7 Å apart, with the arrangement that is lowest in r²SCAN+rVV10. As the cell repeats, its added La and Li atoms form endless rows of sites under 4.7 Å apart, with the arrangement that is lowest in PBEsol and the LDA. By formal charges, its ions' shifts give a polarisation in µC/cm² of 29.5 in r²SCAN+rVV10, 23.7 in PBEsol and 29.9 in the LDA. The rutile cell is at the edge of what counts as that phase, since in the LDA its bonds or its shape have changed by more than the search itself allowed. The rutile cell ends in a different form in each functional, so their values are for different structures, in which some distances differ by about 1.5 Å or more, even at one volume. Its own record lists a doubt.", "r²SCAN+rVV10": 33.3, "PBEsol": 45.9, "LDA": 21.7}], "agreement": {"margin": 0.5, "all methods": {"on_each_member's_sign": {"agree": 7, "disagree": 0}, "on_each_pair's_order": {"agree": 7, "disagree": 11, "too_close_to_tell": 3}}, "PBEsol against r²SCAN+rVV10": {"on_each_member's_sign": {"agree": 7, "disagree": 0}, "on_each_pair's_order": {"agree": 12, "disagree": 7, "too_close_to_tell": 2}, "mean_difference": 2.24, "mean_absolute_difference_as_percent_of_the_mean_size": 21.7, "mean_absolute_difference_in_changes_between_members_as_percent_of_their_mean_size": 106.3}, "LDA against r²SCAN+rVV10": {"on_each_member's_sign": {"agree": 7, "disagree": 0}, "on_each_pair's_order": {"agree": 16, "disagree": 4, "too_close_to_tell": 1}, "mean_difference": -3.43, "mean_absolute_difference_as_percent_of_the_mean_size": 21.1, "mean_absolute_difference_in_changes_between_members_as_percent_of_their_mean_size": 94.1}}}, {"quantity": "the permittivity between fields of ±1 MV/cm along the most polarisable axis", "methods_and_checks": ["DFT in VASP at 0 K, in small ordered cells, from structures that the learned potential PET-MAD proposed. Each functional has its own relaxations. Of the checks against measurements that bear on such cells, r²SCAN+rVV10 passed none and missed 1, as the members' records say. A doped cell is one arrangement in one shape of cell, either of which can decide the sign of a change."], "members": [{"member": "1 Mo for Ti", "note": "As the cell repeats, its added Mo and La atoms form endless rows of sites under 4.7 Å apart. The rutile cell ends in another form in r²SCAN+rVV10 than in PBEsol and the LDA, so their values are for different structures, in which some distances differ by about 1.0 Å or more, even at one volume. Its own record lists a doubt.", "r²SCAN+rVV10": 36.1, "PBEsol": 43.0, "LDA": 34.7}, {"member": "1 O vacancy", "note": "Its own record lists a doubt.", "r²SCAN+rVV10": 25.1, "PBEsol": 33.5, "LDA": 24.9}, {"member": "1 W for Ti", "note": "As the cell repeats, its added La and W atoms form endless rows of sites under 4.7 Å apart. The rutile cell is at the edge of what counts as that phase, since in the LDA its bonds or its shape have changed by more than the search itself allowed. The rutile cell ends in another form in the LDA than in r²SCAN+rVV10 and PBEsol, so their values are for different structures, in which some distances differ by about 1.2 Å or more, even at one volume. Its own record lists a doubt.", "r²SCAN+rVV10": 30.4, "PBEsol": 30.5, "LDA": 40.7}, {"member": "2 Cl for O", "note": "The field switches it in the LDA. The rutile cell ends in another form in PBEsol than in r²SCAN+rVV10 and the LDA, so their values are for different structures, in which some distances differ by about 1.7 Å or more, even at one volume. Its own record lists a doubt.", "r²SCAN+rVV10": 40.7, "PBEsol": 29.5, "LDA": 66.7}, {"member": "2 F for O", "note": "The rutile cell ends in another form in r²SCAN+rVV10 than in PBEsol and the LDA, so their values are for different structures, in which some distances differ by about 0.9 Å or more, even at one volume. Its own record lists a doubt.", "r²SCAN+rVV10": 26.7, "PBEsol": 46.3, "LDA": 39.4}, {"member": "2 interstitial H", "note": "The rutile cell ends in another form in PBEsol than in r²SCAN+rVV10 and the LDA, so their values are for different structures, in which some distances differ by about 1.2 Å or more, even at one volume. Its own record lists a doubt.", "r²SCAN+rVV10": 80.3, "PBEsol": 36.2, "LDA": 51.1}, {"member": "2 interstitial Li", "note": "As the cell repeats, its added La and Li atoms form endless sheets of sites under 4.7 Å apart, with the arrangement that is lowest in r²SCAN+rVV10. As the cell repeats, its added La and Li atoms form endless rows of sites under 4.7 Å apart, with the arrangement that is lowest in PBEsol and the LDA. The rutile cell is at the edge of what counts as that phase, since in the LDA its bonds or its shape have changed by more than the search itself allowed. The rutile cell ends in a different form in each functional, so their values are for different structures, in which some distances differ by about 1.5 Å or more, even at one volume. Its own record lists a doubt.", "r²SCAN+rVV10": 34.7, "PBEsol": 23.0, "LDA": 67.1}], "agreement": {"margin": 1.1, "all methods": {"on_each_member's_sign": {"agree": 7, "disagree": 0}, "on_each_pair's_order": {"agree": 4, "disagree": 15, "too_close_to_tell": 2}}, "PBEsol against r²SCAN+rVV10": {"on_each_member's_sign": {"agree": 7, "disagree": 0}, "on_each_pair's_order": {"agree": 9, "disagree": 11, "too_close_to_tell": 1}, "mean_difference": -4.57, "mean_absolute_difference_as_percent_of_the_mean_size": 37.2, "mean_absolute_difference_in_changes_between_members_as_percent_of_their_mean_size": 125.1}, "LDA against r²SCAN+rVV10": {"on_each_member's_sign": {"agree": 7, "disagree": 0}, "on_each_pair's_order": {"agree": 15, "disagree": 5, "too_close_to_tell": 1}, "mean_difference": 7.23, "mean_absolute_difference_as_percent_of_the_mean_size": 40.9, "mean_absolute_difference_in_changes_between_members_as_percent_of_their_mean_size": 126.7}}}, {"quantity": "the gap, in eV", "methods_and_checks": ["DFT in VASP at 0 K, in small ordered cells, from structures that the learned potential PET-MAD proposed. Each functional has its own relaxations, but for the hybrids and any G₀W₀, which are on the r²SCAN+rVV10 structures. Of the checks against measurements that bear on such cells, HSE06 passed 1 and missed none, as the members' records say. A doped cell is one arrangement in one shape of cell, either of which can decide the sign of a change."], "members": [{"member": "1 Mo for Ti", "note": "As the cell repeats, its added Mo and La atoms form endless rows of sites under 4.7 Å apart. The rutile cell ends in another form in r²SCAN+rVV10 than in PBEsol and the LDA, so their values are for different structures, in which some distances differ by about 1.0 Å or more, even at one volume. Its own record lists a doubt.", "r²SCAN+rVV10": 2.81, "PBEsol": 2.43, "LDA": 2.39, "HSE06": 4.02, "dielectric-dependent hybrid": 4.15}, {"member": "1 O vacancy", "note": "Its own record lists a doubt.", "r²SCAN+rVV10": 3.07, "PBEsol": 2.65, "LDA": 2.65, "HSE06": 4.32, "dielectric-dependent hybrid": 4.54}, {"member": "1 W for Ti", "note": "As the cell repeats, its added La and W atoms form endless rows of sites under 4.7 Å apart. The rutile cell is at the edge of what counts as that phase, since in the LDA its bonds or its shape have changed by more than the search itself allowed. The rutile cell ends in another form in the LDA than in r²SCAN+rVV10 and PBEsol, so their values are for different structures, in which some distances differ by about 1.2 Å or more, even at one volume. Its own record lists a doubt.", "r²SCAN+rVV10": 3.18, "PBEsol": 2.83, "LDA": 2.55, "HSE06": 4.29, "dielectric-dependent hybrid": 4.55}, {"member": "2 Cl for O", "note": "The rutile cell ends in another form in PBEsol than in r²SCAN+rVV10 and the LDA, so their values are for different structures, in which some distances differ by about 1.7 Å or more, even at one volume. Its own record lists a doubt.", "r²SCAN+rVV10": 2.65, "PBEsol": 2.67, "LDA": 2.15, "HSE06": 3.96, "dielectric-dependent hybrid": 3.99}, {"member": "2 F for O", "note": "The rutile cell ends in another form in r²SCAN+rVV10 than in PBEsol and the LDA, so their values are for different structures, in which some distances differ by about 0.9 Å or more, even at one volume. Its own record lists a doubt.", "r²SCAN+rVV10": 3.08, "PBEsol": 2.72, "LDA": 2.7, "HSE06": 4.27, "dielectric-dependent hybrid": 4.52}, {"member": "2 interstitial H", "note": "The rutile cell ends in another form in PBEsol than in r²SCAN+rVV10 and the LDA, so their values are for different structures, in which some distances differ by about 1.2 Å or more, even at one volume. Its own record lists a doubt.", "r²SCAN+rVV10": 2.98, "PBEsol": 2.84, "LDA": 2.65, "HSE06": 4.18, "dielectric-dependent hybrid": 4.23}, {"member": "2 interstitial Li", "note": "As the cell repeats, its added La and Li atoms form endless sheets of sites under 4.7 Å apart, with the arrangement that is lowest in r²SCAN+rVV10. As the cell repeats, its added La and Li atoms form endless rows of sites under 4.7 Å apart, with the arrangement that is lowest in PBEsol and the LDA. The rutile cell is at the edge of what counts as that phase, since in the LDA its bonds or its shape have changed by more than the search itself allowed. The rutile cell ends in a different form in each functional, so their values are for different structures, in which some distances differ by about 1.5 Å or more, even at one volume. Its own record lists a doubt.", "r²SCAN+rVV10": 3.08, "PBEsol": 3.0, "LDA": 2.6, "HSE06": 4.32, "dielectric-dependent hybrid": 4.51}], "agreement": {"margin": 0.02, "all methods": {"on_each_member's_sign": {"agree": 7, "disagree": 0}, "on_each_pair's_order": {"agree": 9, "disagree": 11, "too_close_to_tell": 1}}, "PBEsol against r²SCAN+rVV10": {"on_each_member's_sign": {"agree": 7, "disagree": 0}, "on_each_pair's_order": {"agree": 12, "disagree": 4, "too_close_to_tell": 5}, "mean_difference": -0.244, "mean_absolute_difference_as_percent_of_the_mean_size": 8.4, "mean_absolute_difference_in_changes_between_members_as_percent_of_their_mean_size": 96.0}, "LDA against r²SCAN+rVV10": {"on_each_member's_sign": {"agree": 7, "disagree": 0}, "on_each_pair's_order": {"agree": 12, "disagree": 5, "too_close_to_tell": 4}, "mean_difference": -0.451, "mean_absolute_difference_as_percent_of_the_mean_size": 15.2, "mean_absolute_difference_in_changes_between_members_as_percent_of_their_mean_size": 53.8}, "HSE06 against r²SCAN+rVV10": {"on_each_member's_sign": {"agree": 7, "disagree": 0}, "on_each_pair's_order": {"agree": 15, "disagree": 2, "too_close_to_tell": 4}, "mean_difference": 1.22, "mean_absolute_difference_as_percent_of_the_mean_size": 40.8, "mean_absolute_difference_in_changes_between_members_as_percent_of_their_mean_size": 34.1}, "dielectric-dependent hybrid against r²SCAN+rVV10": {"on_each_member's_sign": {"agree": 7, "disagree": 0}, "on_each_pair's_order": {"agree": 17, "disagree": 0, "too_close_to_tell": 4}, "mean_difference": 1.38, "mean_absolute_difference_as_percent_of_the_mean_size": 46.2, "mean_absolute_difference_in_changes_between_members_as_percent_of_their_mean_size": 42.6}}}]}